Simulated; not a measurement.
{"formula": "GdTa3O9", "space_group": "C2/m", "property": "infrared spectrum", "method": {"name": "r²SCAN, from the harmonic vibrations at Γ and the Born charges, with those charges from Berry phases, and with the electronic permittivity in PBEsol", "program": "dft", "known_error": "In our tests of r²SCAN on 200 measured infrared and Raman lines of 41 crystals, half of the frequencies were within 1.6% and nine in ten within 7%, soft ones worst, but no intensity was compared with a measurement; none of those tests was on a magnet."}, "notes": ["By symmetry, the optical modes are 20Ag + 16Bg, seen in Raman spectra alone; and 18Au + 21Bu, seen in infrared spectra alone.", "Only a few kinds of bond are examined in naming a mode's motion, so it may also stretch others.", "The lines are at their harmonic, transverse frequencies. Stability away from Γ wasn't calculated. Intensities are areas, averaged over directions and for a mole of the formula as it's written. A relative one has the largest as 100, and is null where symmetry forbids the line. Brackets give the direction of the field that is absorbed. Only the main shares of the kinetic energy are given.", "The values leave out spin–orbit coupling.", "The remaining notes are on the crystal's structure and ground state.", "The gap in r²SCAN is typically 20 to 30% too narrow, by our tests.", "r²SCAN can choose the wrong magnetic order, or give one to a crystal that really has none."], "caution": "Some of these results are doubtful; see the notes after them.", "values": {"infrared_active_lines": 39, "strongest_line_cm-1": 230, "its_intensity_km_per_mol": 2690, "total_intensity_km_per_mol": 19637, "highest_polar_longitudinal_frequency_cm-1": 938, "lines": [{"frequency_cm-1": 52, "symmetry": "Au (∥ b)", "relative_intensity": 5, "raman_active": false, "kinetic_energy": "Ta 96%"}, {"frequency_cm-1": 85, "symmetry": "Ag", "relative_intensity": null, "raman_active": true, "kinetic_energy": "Gd 90%"}, {"frequency_cm-1": 86, "symmetry": "Bu (⊥ b)", "relative_intensity": 3, "raman_active": false, "kinetic_energy": "Gd 50%, Ta 39%"}, {"frequency_cm-1": 87, "symmetry": "Bg", "relative_intensity": null, "raman_active": true, "kinetic_energy": "Ta 96%"}, {"frequency_cm-1": 96, "symmetry": "Bg", "relative_intensity": null, "raman_active": true, "kinetic_energy": "Ta 97%"}, {"frequency_cm-1": 102, "symmetry": "Au (∥ b)", "relative_intensity": 0, "raman_active": false, "kinetic_energy": "Ta 67%, Gd 32%"}, {"frequency_cm-1": 107, "symmetry": "Bu (⊥ b)", "relative_intensity": 8, "raman_active": false, "kinetic_energy": "Gd 45%, O 34%, Ta 21%"}, {"frequency_cm-1": 112, "symmetry": "Au (∥ b)", "relative_intensity": 0, "raman_active": false, "kinetic_energy": "Ta 55%, Gd 42%"}, {"frequency_cm-1": 124, "symmetry": "Bg", "relative_intensity": null, "raman_active": true, "kinetic_energy": "Gd 58%, Ta 37%"}, {"frequency_cm-1": 130, "symmetry": "Ag", "relative_intensity": null, "raman_active": true, "kinetic_energy": "Gd 88%"}, {"frequency_cm-1": 145, "symmetry": "Bu (⊥ b)", "relative_intensity": 13, "raman_active": false, "kinetic_energy": "O 56%, Ta 27%, Gd 17%"}, {"frequency_cm-1": 156, "symmetry": "Au (∥ b)", "relative_intensity": 5, "raman_active": false, "kinetic_energy": "Ta 94%"}, {"frequency_cm-1": 161, "symmetry": "Ag", "relative_intensity": null, "raman_active": true, "kinetic_energy": "Ta 79%"}, {"frequency_cm-1": 165, "symmetry": "Bu (⊥ b)", "relative_intensity": 16, "raman_active": false, "kinetic_energy": "Ta 57%, O 38%"}, {"frequency_cm-1": 174, "symmetry": "Bg", "relative_intensity": null, "raman_active": true, "kinetic_energy": "Ta 43%, O 34%, Gd 23%"}, {"frequency_cm-1": 175, "symmetry": "Bu (⊥ b)", "relative_intensity": 21, "raman_active": false, "kinetic_energy": "Ta 50%, O 44%"}, {"frequency_cm-1": 176, "symmetry": "Au (∥ b)", "relative_intensity": 17, "raman_active": false, "kinetic_energy": "Ta 85%, O 15%"}, {"frequency_cm-1": 176, "symmetry": "Ag", "relative_intensity": null, "raman_active": true, "kinetic_energy": "O 58%, Ta 34%"}, {"frequency_cm-1": 188, "symmetry": "Bu (⊥ b)", "relative_intensity": 21, "raman_active": false, "kinetic_energy": "O 42%, Ta 39%, Gd 18%"}, {"frequency_cm-1": 210, "symmetry": "Bg", "relative_intensity": null, "raman_active": true, "kinetic_energy": "O 75%, Gd 18%"}, {"frequency_cm-1": 210, "symmetry": "Ag", "relative_intensity": null, "raman_active": true, "kinetic_energy": "O 65%, Ta 35%"}, {"frequency_cm-1": 219, "symmetry": "Bu (⊥ b)", "relative_intensity": 16, "raman_active": false, "kinetic_energy": "Ta 54%, O 36%"}, {"frequency_cm-1": 230, "symmetry": "Au (∥ b)", "relative_intensity": 100, "raman_active": false, "kinetic_energy": "O 55%, Ta 42%"}, {"frequency_cm-1": 235, "symmetry": "Ag", "relative_intensity": null, "raman_active": true, "kinetic_energy": "O 88%"}, {"frequency_cm-1": 237, "symmetry": "Ag", "relative_intensity": null, "raman_active": true, "kinetic_energy": "Ta 53%, O 45%"}, {"frequency_cm-1": 243, "symmetry": "Bu (⊥ b)", "relative_intensity": 61, "raman_active": false, "kinetic_energy": "O 79%, Ta 16%"}, {"frequency_cm-1": 258, "symmetry": "Au (∥ b)", "relative_intensity": 50, "raman_active": false, "kinetic_energy": "Ta 70%, O 30%"}, {"frequency_cm-1": 277, "symmetry": "Bu (⊥ b)", "relative_intensity": 15, "raman_active": false, "kinetic_energy": "O 74%, Ta 22%"}, {"frequency_cm-1": 278, "symmetry": "Au (∥ b)", "relative_intensity": 11, "raman_active": false, "kinetic_energy": "O 96%"}, {"frequency_cm-1": 291, "symmetry": "Bg", "relative_intensity": null, "raman_active": true, "kinetic_energy": "O 97%"}, {"frequency_cm-1": 301, "symmetry": "Ag", "relative_intensity": null, "raman_active": true, "kinetic_energy": "O 86%"}, {"frequency_cm-1": 306, "symmetry": "Bu (⊥ b)", "relative_intensity": 11, "raman_active": false, "kinetic_energy": "O 61%, Ta 39%"}, {"frequency_cm-1": 307, "symmetry": "Au (∥ b)", "relative_intensity": 0, "raman_active": false, "kinetic_energy": "O 90%"}, {"frequency_cm-1": 308, "symmetry": "Bu (⊥ b)", "relative_intensity": 8, "raman_active": false, "kinetic_energy": "O 78%, Ta 22%"}, {"frequency_cm-1": 325, "symmetry": "Bu (⊥ b)", "relative_intensity": 23, "raman_active": false, "kinetic_energy": "O 70%, Ta 30%"}, {"frequency_cm-1": 328, "symmetry": "Ag", "relative_intensity": null, "raman_active": true, "kinetic_energy": "O 89%"}, {"frequency_cm-1": 334, "symmetry": "Bg", "relative_intensity": null, "raman_active": true, "kinetic_energy": "O 98%"}, {"frequency_cm-1": 343, "symmetry": "Ag", "relative_intensity": null, "raman_active": true, "kinetic_energy": "O 84%, Ta 15%"}, {"frequency_cm-1": 345, "symmetry": "Bu (⊥ b)", "relative_intensity": 6, "raman_active": false, "kinetic_energy": "O 87%"}, {"frequency_cm-1": 362, "symmetry": "Bg", "relative_intensity": null, "raman_active": true, "kinetic_energy": "O 98%", "motion": "stretches Ta–O"}, {"frequency_cm-1": 365, "symmetry": "Ag", "relative_intensity": null, "raman_active": true, "kinetic_energy": "O 95%"}, {"frequency_cm-1": 368, "symmetry": "Bu (⊥ b)", "relative_intensity": 23, "raman_active": false, "kinetic_energy": "O 95%"}, {"frequency_cm-1": 381, "symmetry": "Au (∥ b)", "relative_intensity": 2, "raman_active": false, "kinetic_energy": "O 97%", "motion": "stretches Ta–O"}, {"frequency_cm-1": 384, "symmetry": "Bg", "relative_intensity": null, "raman_active": true, "kinetic_energy": "O 97%", "motion": "stretches Ta–O"}, {"frequency_cm-1": 387, "symmetry": "Bu (⊥ b)", "relative_intensity": 24, "raman_active": false, "kinetic_energy": "O 85%"}, {"frequency_cm-1": 394, "symmetry": "Au (∥ b)", "relative_intensity": 0, "raman_active": false, "kinetic_energy": "O 95%", "motion": "stretches Ta–O"}, {"frequency_cm-1": 409, "symmetry": "Ag", "relative_intensity": null, "raman_active": true, "kinetic_energy": "O 95%"}, {"frequency_cm-1": 409, "symmetry": "Bu (⊥ b)", "relative_intensity": 13, "raman_active": false, "kinetic_energy": "O 97%"}, {"frequency_cm-1": 419, "symmetry": "Ag", "relative_intensity": null, "raman_active": true, "kinetic_energy": "O 86%"}, {"frequency_cm-1": 438, "symmetry": "Bu (⊥ b)", "relative_intensity": 47, "raman_active": false, "kinetic_energy": "O 94%", "motion": "stretches Ta–O"}, {"frequency_cm-1": 449, "symmetry": "Ag", "relative_intensity": null, "raman_active": true, "kinetic_energy": "O 98%"}, {"frequency_cm-1": 457, "symmetry": "Ag", "relative_intensity": null, "raman_active": true, "kinetic_energy": "O 99%", "motion": "stretches Ta–O"}, {"frequency_cm-1": 486, "symmetry": "Bu (⊥ b)", "relative_intensity": 22, "raman_active": false, "kinetic_energy": "O 94%", "motion": "stretches Ta–O"}, {"frequency_cm-1": 487, "symmetry": "Ag", "relative_intensity": null, "raman_active": true, "kinetic_energy": "O 95%"}, {"frequency_cm-1": 508, "symmetry": "Bg", "relative_intensity": null, "raman_active": true, "kinetic_energy": "O 94%", "motion": "stretches Ta–O"}, {"frequency_cm-1": 513, "symmetry": "Au (∥ b)", "relative_intensity": 17, "raman_active": false, "kinetic_energy": "O 97%", "motion": "stretches Ta–O"}, {"frequency_cm-1": 520, "symmetry": "Bu (⊥ b)", "relative_intensity": 16, "raman_active": false, "kinetic_energy": "O 95%", "motion": "stretches Ta–O"}, {"frequency_cm-1": 524, "symmetry": "Bg", "relative_intensity": null, "raman_active": true, "kinetic_energy": "O 99%", "motion": "stretches Ta–O"}, {"frequency_cm-1": 539, "symmetry": "Au (∥ b)", "relative_intensity": 16, "raman_active": false, "kinetic_energy": "O 99%", "motion": "stretches Ta–O"}, {"frequency_cm-1": 556, "symmetry": "Bg", "relative_intensity": null, "raman_active": true, "kinetic_energy": "O 99%", "motion": "stretches Ta–O"}, {"frequency_cm-1": 565, "symmetry": "Ag", "relative_intensity": null, "raman_active": true, "kinetic_energy": "O 100%", "motion": "stretches Ta–O"}, {"frequency_cm-1": 578, "symmetry": "Au (∥ b)", "relative_intensity": 3, "raman_active": false, "kinetic_energy": "O 99%", "motion": "stretches Ta–O"}, {"frequency_cm-1": 595, "symmetry": "Au (∥ b)", "relative_intensity": 94, "raman_active": false, "kinetic_energy": "O 99%", "motion": "stretches Ta–O"}, {"frequency_cm-1": 629, "symmetry": "Bu (⊥ b)", "relative_intensity": 18, "raman_active": false, "kinetic_energy": "O 99%", "motion": "stretches Ta–O"}, {"frequency_cm-1": 640, "symmetry": "Bg", "relative_intensity": null, "raman_active": true, "kinetic_energy": "O 99%", "motion": "stretches Ta–O"}, {"frequency_cm-1": 642, "symmetry": "Ag", "relative_intensity": null, "raman_active": true, "kinetic_energy": "O 100%", "motion": "stretches Ta–O"}, {"frequency_cm-1": 670, "symmetry": "Bg", "relative_intensity": null, "raman_active": true, "kinetic_energy": "O 99%", "motion": "stretches Ta–O"}, {"frequency_cm-1": 671, "symmetry": "Au (∥ b)", "relative_intensity": 1, "raman_active": false, "kinetic_energy": "O 99%", "motion": "stretches Ta–O"}, {"frequency_cm-1": 699, "symmetry": "Au (∥ b)", "relative_intensity": 0, "raman_active": false, "kinetic_energy": "O 99%", "motion": "stretches Ta–O"}, {"frequency_cm-1": 740, "symmetry": "Bu (⊥ b)", "relative_intensity": 15, "raman_active": false, "kinetic_energy": "O 98%", "motion": "stretches Ta–O"}, {"frequency_cm-1": 746, "symmetry": "Ag", "relative_intensity": null, "raman_active": true, "kinetic_energy": "O 99%", "motion": "stretches Ta–O"}, {"frequency_cm-1": 830, "symmetry": "Ag", "relative_intensity": null, "raman_active": true, "kinetic_energy": "O 100%", "motion": "stretches Ta–O"}, {"frequency_cm-1": 877, "symmetry": "Bg", "relative_intensity": null, "raman_active": true, "kinetic_energy": "O 100%", "motion": "stretches Ta–O"}, {"frequency_cm-1": 898, "symmetry": "Bg", "relative_intensity": null, "raman_active": true, "kinetic_energy": "O 100%", "motion": "stretches Ta–O"}, {"frequency_cm-1": 921, "symmetry": "Au (∥ b)", "relative_intensity": 7, "raman_active": false, "kinetic_energy": "O 99%", "motion": "stretches Ta–O"}]}, "structure": {"cell": {"a": 12.458, "b": 7.551, "c": 6.496, "beta": 94.52}, "sites": [["Gd", "4i", 0.2324, 0, 0.5532], ["Ta", "4e", 0.25, 0.25, 0], ["Ta", "8j", 0.034, 0.2478, 0.2634], ["O", "4i", 0.0417, 0, 0.211], ["O", "4i", 0.2274, 0, 0.9182], ["O", "4i", 0.4265, 0, 0.689], ["O", "8j", 0.0901, 0.214, 0.5697], ["O", "8j", 0.0917, 0.2895, 0.953], ["O", "8j", 0.2086, 0.2129, 0.2823]], "relaxed_in": "r²SCAN", "starting_structure": "a calculated one from the Alexandria database"}, "ground_state": {"method": "r²SCAN", "program": "dft", "energy_above_hull_meV_per_atom": 14, "magnetic_order": "antiferromagnetic"}, "notes_on_the_results": {"notes": ["Those differ slightly, which adds to the error of any difference between the runs, and can by itself fail a check.", "HSE06 gave no electronic permittivity. The response to a field didn't converge with the k-points of our usual mesh, and no finer one was run. So PBEsol stood in for HSE06. In our tests PBEsol+U's value was 8 to 34% above HSE06's in seven magnets, and 81% in one with a narrow gap, so it doesn't compare well with another crystal's in HSE06.", "The second strongest line, at 595 cm⁻¹, is 94% as strong as the strongest, so a small error could make them change places.", "The Born charges, as means over directions and each element's atoms, are 4.28 for Gd, 7.00 for Ta and −2.81 for O. A line's dipole needn't follow from the mean Born charges, since their principal values run from 5.41 to 8.79 for Ta and from −6.52 to −1.20 for O.", "The remaining notes are on the crystal's structure and ground state.", "The crystal lies 14 meV per atom above another structure of this formula, one from the Materials Project in space group P2_1/m."]}, "run_times": {"this_property": ["r²SCAN finite-difference Γ-point phonons with their ground state (26 atoms, 30 k-points, spin-polarised): 21 min on 16 vCPUs (AMD EPYC).", "r²SCAN single point with Berry-phase polarisation, 44 runs (26 atoms, 4×4×4 k-mesh, spin-polarised): 21 to 46 s each on 16 vCPUs (AMD EPYC), summing to 24 min.", "HSE06 single point (26 atoms, 9 k-points, spin-polarised): 38 s on 16 vCPUs (AMD EPYC).", "HSE06 DFPT permittivity and Born charges with their ground state (26 atoms, 9 k-points, spin-polarised): 21 min on 16 vCPUs (AMD EPYC).", "PBEsol single point (26 atoms, 30 k-points, spin-polarised): 32 s on 4 vCPUs (AMD EPYC).", "PBEsol single point (26 atoms, 120 k-points, spin-polarised): 27 s on 16 vCPUs (AMD EPYC).", "PBEsol single point with band energies, 2 runs (26 atoms, 120 k-points, spin-polarised): 32 s (bands at 21 k-points) and 46 s (bands at 78 k-points) on 16 vCPUs (AMD EPYC).", "PBEsol DFPT permittivity and Born charges with their ground state (26 atoms, 9 k-points, spin-polarised): 67 s on 16 vCPUs (AMD EPYC).", "PBEsol DFPT permittivity and Born charges with their ground state (26 atoms, 50 k-points, further k-points of its own for the field's response, spin-polarised): 95 s on 16 vCPUs (AMD EPYC).", "Together these used 19 vCPU-hours."]}}